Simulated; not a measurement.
{"formula": "HoCoO3", "space_group": "Pnma", "property": "relaxed structure and ground state", "method": {"name": "r²SCAN+rVV10", "program": "our DFT code", "in_general": "The crystal is relaxed with density functional theory in our DFT code, a plane-wave PAW code, using r²SCAN+rVV10, with spin. That is r²SCAN, a meta-GGA functional, with the nonlocal rVV10 term for dispersion forces. DFT starts from a learned potential's guess (PET-MAD or PET-OMat) where that lies near the starting structure, and from the starting structure too where the guess goes far. A few collinear magnetic orders are tried wherever a moment survives, and the relaxation keeps the starting symmetry unless such an order lowers it. All this is at 0 K, for perfectly ordered crystals, without zero-point energy, spin–orbit coupling or a Hubbard U.", "caveats": ["Holding 4f in the core leaves false steps in formation energy. Beyond La's own error against measurement, our sesquioxides in plain r²SCAN are bound too weakly by 0.4 eV for each Pr, 0.25 for Nd and 0.1 for Sm, and too strongly by up to 0.1 for Tb to Er and 0.2 for Tm.", "The steps are smaller in alloys. The energy above competing phases mostly cancels these steps. A frozen 4f shell overstates the lanthanides' contraction. In our r²SCAN tests against measured cells, insulators' volumes were typically 2% too large with Pr or Nd and 1 to 2% too small with Dy to Tm, against 0.5% too large with Y, La or Lu.", "Our PAW files hold the 4f electrons of Ho in the core, as those of a trivalent ion, so its 4f moments and levels are left out unless a method treats that shell by name."]}, "notes": ["Ho is calculated as trivalent, with its 4f electrons held in the core, so their moment and levels are left out. Its PAW file is pslibrary's, regenerated by Quantum ESPRESSO 7.5's atomic code with an added f projector that was set by agreement with VASP.", "Holding 4f in the core leaves false steps in formation energy. Beyond La's own error against measurement, our sesquioxides in plain r²SCAN are bound too weakly by 0.4 eV for each Pr, 0.25 for Nd and 0.1 for Sm, and too strongly by up to 0.1 for Tb to Er and 0.2 for Tm. Gd's and Lu's, with 4f in the valence, are 0.15 and 0.2 too weak on that scale. The steps are smaller in alloys. The energy above competing phases mostly cancels these steps. A frozen 4f shell overstates the lanthanides' contraction. In our r²SCAN tests against measured cells, insulators' volumes were typically 2% too large with Pr or Nd and 1 to 2% too small with Dy to Tm, against 0.5% too large with Y, La or Lu."], "structure": {"cell": {"a": 5.399, "b": 7.3, "c": 5.071}, "sites": [["Ho", "4c", 0.0735, 0.25, 0.4793], ["Co", "4a", 0, 0, 0], ["O", "4c", 0.4735, 0.25, 0.6001], ["O", "8d", 0.1985, 0.5498, 0.6918]], "relaxed_in": "r²SCAN+rVV10", "starting_structure": "a measured one from the Crystallography Open Database", "before_relaxation": {"space_group": "Pnma", "cell": {"a": 5.416, "b": 7.375, "c": 5.144}, "sites": [["Ho", "4c", 0.068, 0.25, 0.482], ["Co", "4a", 0, 0, 0], ["O", "4c", 0.4747, 0.25, 0.5957], ["O", "8d", 0.1999, 0.5485, 0.6952]]}}, "values": {"volume_Å3_per_atom": 9.99, "density_g_per_cm3": 9.04, "band_gap_eV": 1.06, "least_direct_gap_eV": 1.06, "magnetic_order_without_4f_moments": "none"}, "measured": ["Measured at an unlisted temperature: a = 5.416 Å, b = 7.375 Å and c = 5.144 Å (Alonso et al., Journal of Materials Chemistry 16, 1555, 2006; COD 7221402). The relaxed volume is 2.7% smaller. In the measured cell, the relaxed fractional coordinates put every atom within 0.04 Å of its measured place."], "notes_on_the_results": {"notes": ["Relaxed HoCoO₃: space group Pnma, 20 atoms in the primitive cell, 9.99 Å³ per atom, 9.04 g/cm³", "Neighbours: Ho has 8 O at 2.20 to 2.53 Å [1 more O at 2.99 Å]. Co has 6 O (2 at 1.90 and 4 at 1.93 Å) [CoO₆ octahedron]. O1 has 2 Co at 1.90 Å (148° apart) and 2 Ho at 2.20 and 2.24 Å. O2 has 2 Co at 1.93 Å (147° apart) and 3 Ho (1 at 2.25, 1 at 2.40 and 1 at 2.53 Å). The shortest Ho–Co distance is 2.94 Å, Ho–Ho 3.56 Å and Co–Co 3.65 Å.", "Formation energy: −2.734 eV per atom, from hcp Ho (space group P6_3/mmc; taken without spin, though weak 5d moments would lower it by about 20 meV per atom), ferromagnetic fcc Co (space group Fm-3m, lower in r²SCAN+rVV10 than its usual form) and O₂ molecules.", "Magnetism: no moments. Ho's 4f moment is left out, since its 4f electrons are held in the core.", "This is the lowest state found from six collinear starts. With each relaxed and with the full k-points, this state lies 318 meV per Co below parallel spins.", "Band gap (r²SCAN+rVV10): 1.06 eV, direct, at Γ."]}, "run_times": {"this_calculation": ["Our DFT code, r²SCAN+rVV10 single point, 2 runs (20 atoms): 6 s (36 k-points, light settings) and 48 s (54 k-points, spin-polarised) on 4 vCPUs (AMD EPYC).", "Our DFT code, r²SCAN+rVV10 single point, 8 runs (20 atoms): from 9 s (90 k-points, spin-polarised, light settings) to 36 s (200 k-points, spin-polarised) on 16 vCPUs (AMD EPYC), summing to 2.3 min.", "Our DFT code, r²SCAN+rVV10 relaxation, 5 runs (20 atoms): from 9 s (200 k-points, 5 steps) to 58 s (200 k-points, spin-polarised, 5 steps) on 16 vCPUs (AMD EPYC), summing to 2.8 min.", "Our DFT code, r²SCAN+rVV10 single point (40 atoms, 48 k-points, spin-polarised, light settings): 73 s on 16 vCPUs (Intel Xeon).", "Our DFT code, r²SCAN+rVV10 single point with band energies (20 atoms, 54 k-points, bands at 80 k-points): 12 s on 16 vCPUs (Intel Xeon).", "Our DFT code, r²SCAN+rVV10 single point with band energies (20 atoms, 54 k-points, bands at 16 k-points): 10 s on 4 vCPUs (AMD EPYC).", "Together these used 1.8 vCPU-hours."]}}